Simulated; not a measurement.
{"material": "amorphous Tb₀.₆Si₀.₄O₁.₇ on GaN", "family": "amorphous insulators on GaN and silicon carbide", "design": {"channel": "GaN", "host": "Tb", "guest": "Si", "share": 0.4, "nitrogen": 0}, "what": "one periodic stack of amorphous Tb₀.₆Si₀.₄O₁.₇ and GaN(0001), with two interfaces", "formula": "Ga120Tb24H18N120O77Si16", "method": "Quenched from the melt with the learned potential PET-MAD, and partly relaxed in r²SCAN (our DFT code) with the channel's inner planes held. The barriers use this stack's line-up, HSE06 edges for the channel, and dielectric-dependent PBE0 edges for the vibrating glass. The channel is two mirrored halves, whose backs are capped with hydrogen and face each other across a gap.", "check_against_measurements": {"summary": "Barriers for holes were compared with 18 photoemission values from three groups, mostly of simple oxides on GaN. A change of insulator within one group's values was 0.63 eV off, against 1.03 eV for predicting no change, but among the metal oxides alone it was hardly better than predicting no change. Barriers for electrons failed the same check (1.6 eV off, no better than no change), and oxynitrides, the interface's own dipole and the other properties are unchecked.", "properties": {"barrier for holes": {"bar": "missed, with an error in a change of 0.63 eV, where 0.5 was allowed and predicting no change gives 1.03", "least_change_taken_as_resolved": "0.65 eV"}}, "failed": {"barrier for electrons": "an error in a change of 1.63 eV, against a bar of 0.50 and 1.60 for predicting no change"}}, "known_limit": "Against 12 measured cases on GaN and SiC, ten of this method's conduction edges were within about 0.8 eV, as often high as low. MgO's was about 3 eV too low, and that of an oxide of Al and Ti 1.5 eV too high. So a change in the barrier for electrons between insulators was no better than predicting none. Where our DFT code holds a lanthanide's 4f shell in the core, it uses pslibrary's PAW files with an added f projector. That projector was set by agreement with VASP, so a repeat in VASP isn't wholly independent.", "caveats": ["The learned potential treated Tb as Y. DFT has Tb with its 4f shell in the core, so the edges leave out any 4f levels.", "By our own rule, a cell is partly crystallised if its cations' strongest Bragg peak is over half a perfect crystal's. Glassy ones have 0.15 to 0.4 of it, and some lie between.", "The hybrid's gaps of these glasses can miss those of real films by about 2 eV either way. Silica's is 9.9 eV against a measured 8.9 (Afanas'ev and Stesmans, 2000), and MgO's barriers on GaN are 2.3 eV for holes and 0.1 for electrons, against a measured 1.2 and 2.8 (Supardan and colleagues, 2019)."], "quench_ps": 13.8, "partly_crystallised": false, "strongest_bragg_peak_of_the_cations": 0.223, "barriers_ev": {"electrons": 2.461, "holes": 0.997}, "r2scan_gap_at_one_k_point_ev": 1.824, "largest_force_left_ev_angstrom": 0.136, "structure_from_learned_potential": {"lattice_angstrom": [[9.567, 5.524, 0.0], [-9.567, 5.524, 0.0], [0.0, 0.0, 45.765]], "sites_fractional": [["Ga", 0.0004, 0.5009, 0.6153], ["Ga", 0.1713, 0.8358, 0.6126], ["Ga", 0.9943, 0.988, 0.6153], ["Ga", 0.1664, 0.3398, 0.6135], ["Ga", 0.3338, 0.6657, 0.6077], ["Ga", 0.3315, 0.1638, 0.6075], ["Ga", 0.4993, 0.501, 0.6124], ["Ga", 0.6641, 0.8317, 0.612], ["Ga", 0.5011, 0.9957, 0.6119], ["Ga", 0.668, 0.3259, 0.6151], ["Ga", 0.8308, 0.6658, 0.6114], ["Ga", 0.8372, 0.1669, 0.6144], ["N", 0.1649, 0.6671, 0.5987], ["N", 0.338, 0.0023, 0.5973], ["N", 0.1615, 0.1626, 0.6018], ["N", 0.333, 0.4958, 0.5971], ["N", 0.5011, 0.8337, 0.5966], ["N", 0.5012, 0.3323, 0.6008], ["N", 0.6652, 0.6651, 0.5979], ["N", 0.8351, 0.9971, 0.5999], ["N", 0.668, 0.1626, 0.5993], ["N", 0.8308, 0.4971, 0.6001], ["N", 0.0021, 0.8311, 0.5991], ["N", 0.9985, 0.3352, 0.599], ["Ga", 0.165, 0.6661, 0.5561], ["Ga", 0.3342, 0.9991, 0.5551], ["Ga", 0.1641, 0.1661, 0.5566], ["Ga", 0.3332, 0.4987, 0.5553], ["Ga", 0.501, 0.8341, 0.555], ["Ga", 0.5022, 0.3347, 0.5563], ["Ga", 0.6665, 0.6668, 0.5558], ["Ga", 0.8336, 0.9999, 0.5569], ["Ga", 0.6674, 0.1663, 0.5568], ["Ga", 0.8335, 0.4993, 0.5571], ["Ga", 0.0004, 0.8335, 0.5564], ["Ga", 0.9992, 0.3339, 0.5568], ["N", 0.0, 0.5, 0.5423], ["N", 0.1667, 0.8333, 0.5423], ["N", 0.0, 0.0, 0.5423], ["N", 0.1667, 0.3333, 0.5423], ["N", 0.3333, 0.6667, 0.5423], ["N", 0.3333, 0.1667, 0.5423], ["N", 0.5, 0.5, 0.5423], ["N", 0.6667, 0.8333, 0.5423], ["N", 0.5, 0.0, 0.5423], ["N", 0.6667, 0.3333, 0.5423], ["N", 0.8333, 0.6667, 0.5423], ["N", 0.8333, 0.1667, 0.5423], ["Ga", 0.0, 0.5, 0.4996], ["Ga", 0.1667, 0.8333, 0.4996], ["Ga", 0.0, 0.0, 0.4996], ["Ga", 0.1667, 0.3333, 0.4996], ["Ga", 0.3333, 0.6667, 0.4996], ["Ga", 0.3333, 0.1667, 0.4996], ["Ga", 0.5, 0.5, 0.4996], ["Ga", 0.6667, 0.8333, 0.4996], ["Ga", 0.5, 0.0, 0.4996], ["Ga", 0.6667, 0.3333, 0.4996], ["Ga", 0.8333, 0.6667, 0.4996], ["Ga", 0.8333, 0.1667, 0.4996], ["N", 0.1667, 0.6667, 0.4856], ["N", 0.3333, 1.0, 0.4856], ["N", 0.1667, 0.1667, 0.4856], ["N", 0.3333, 0.5, 0.4856], ["N", 0.5, 0.8333, 0.4856], ["N", 0.5, 0.3333, 0.4856], ["N", 0.6667, 0.6667, 0.4856], ["N", 0.8333, 1.0, 0.4856], ["N", 0.6667, 0.1667, 0.4856], ["N", 0.8333, 0.5, 0.4856], ["N", 0.0, 0.8333, 0.4856], ["N", 1.0, 0.3333, 0.4856], ["Ga", 0.1667, 0.6667, 0.4428], ["Ga", 0.3333, 1.0, 0.4428], ["Ga", 0.1667, 0.1667, 0.4428], ["Ga", 0.3333, 0.5, 0.4428], ["Ga", 0.5, 0.8333, 0.4428], ["Ga", 0.5, 0.3333, 0.4428], ["Ga", 0.6667, 0.6667, 0.4428], ["Ga", 0.8333, 1.0, 0.4428], ["Ga", 0.6667, 0.1667, 0.4428], ["Ga", 0.8333, 0.5, 0.4428], ["Ga", 0.0, 0.8333, 0.4428], ["Ga", 1.0, 0.3333, 0.4428], ["N", 0.0, 0.5, 0.4288], ["N", 0.1667, 0.8333, 0.4288], ["N", 0.0, 0.0, 0.4288], ["N", 0.1667, 0.3333, 0.4288], ["N", 0.3333, 0.6667, 0.4288], ["N", 0.3333, 0.1667, 0.4288], ["N", 0.5, 0.5, 0.4288], ["N", 0.6667, 0.8333, 0.4288], ["N", 0.5, 0.0, 0.4288], ["N", 0.6667, 0.3333, 0.4288], ["N", 0.8333, 0.6667, 0.4288], ["N", 0.8333, 0.1667, 0.4288], ["Ga", 0.0, 0.5, 0.3861], ["Ga", 0.1667, 0.8333, 0.3861], ["Ga", 0.0, 0.0, 0.3861], ["Ga", 0.1667, 0.3333, 0.3861], ["Ga", 0.3333, 0.6667, 0.3861], ["Ga", 0.3333, 0.1667, 0.3861], ["Ga", 0.5, 0.5, 0.3861], ["Ga", 0.6667, 0.8333, 0.3861], ["Ga", 0.5, 0.0, 0.3861], ["Ga", 0.6667, 0.3333, 0.3861], ["Ga", 0.8333, 0.6667, 0.3861], ["Ga", 0.8333, 0.1667, 0.3861], ["N", 0.1667, 0.6667, 0.3721], ["N", 0.3333, 1.0, 0.3721], ["N", 0.1667, 0.1667, 0.3721], ["N", 0.3333, 0.5, 0.3721], ["N", 0.5, 0.8333, 0.3721], ["N", 0.5, 0.3333, 0.3721], ["N", 0.6667, 0.6667, 0.3721], ["N", 0.8333, 1.0, 0.3721], ["N", 0.6667, 0.1667, 0.3721], ["N", 0.8333, 0.5, 0.3721], ["N", 0.0, 0.8333, 0.3721], ["N", 1.0, 0.3333, 0.3721], ["H", 0.3333, 1.0, 0.3498], ["H", 0.1667, 0.1667, 0.3498], ["H", 0.3333, 0.5, 0.3498], ["H", 0.5, 0.8333, 0.3498], ["H", 0.6667, 0.6667, 0.3498], ["H", 0.6667, 0.1667, 0.3498], ["H", 0.8333, 0.5, 0.3498], ["H", 0.0, 0.8333, 0.3498], ["H", 1.0, 0.3333, 0.3498], ["Ga", 0.0032, 0.5021, 0.002], ["Ga", 0.1679, 0.8367, 0.0023], ["Ga", 0.9998, 0.9992, 0.0017], ["Ga", 0.1678, 0.3318, 0.0003], ["Ga", 0.3352, 0.6658, 0.0027], ["Ga", 0.3368, 0.1671, 0.0011], ["Ga", 0.5007, 0.5018, 0.9965], ["Ga", 0.6706, 0.8313, 0.9978], ["Ga", 0.4975, 0.9939, 0.0014], ["Ga", 0.6716, 0.3409, 0.0003], ["Ga", 0.8374, 0.6662, 0.9992], ["Ga", 0.8328, 0.1699, 0.9948], ["N", 0.169, 0.6682, 0.016], ["N", 0.3356, 0.0017, 0.0151], ["N", 0.1678, 0.1658, 0.0148], ["N", 0.3326, 0.4974, 0.014], ["N", 0.5049, 0.8307, 0.0144], ["N", 0.5017, 0.3365, 0.0132], ["N", 0.6688, 0.6653, 0.0129], ["N", 0.8332, 0.0039, 0.012], ["N", 0.6674, 0.1676, 0.0125], ["N", 0.8378, 0.5024, 0.0151], ["N", 0.9999, 0.8344, 0.0148], ["N", 0.9991, 0.331, 0.0125], ["Ga", 0.167, 0.6667, 0.0577], ["Ga", 0.3339, 0.0005, 0.0573], ["Ga", 0.1669, 0.1665, 0.0571], ["Ga", 0.3337, 0.4991, 0.0566], ["Ga", 0.5014, 0.8331, 0.0569], ["Ga", 0.5005, 0.3346, 0.0561], ["Ga", 0.6666, 0.6663, 0.0556], ["Ga", 0.8325, 0.0009, 0.0556], ["Ga", 0.6678, 0.1673, 0.0557], ["Ga", 0.8338, 0.5007, 0.0572], ["Ga", 0.9994, 0.833, 0.0571], ["Ga", 0.9992, 0.3319, 0.056], ["N", 0.0, 0.5, 0.0707], ["N", 0.1667, 0.8333, 0.0707], ["N", 0.0, 0.0, 0.0707], ["N", 0.1667, 0.3333, 0.0707], ["N", 0.3333, 0.6667, 0.0707], ["N", 0.3333, 0.1667, 0.0707], ["N", 0.5, 0.5, 0.0707], ["N", 0.6667, 0.8333, 0.0707], ["N", 0.5, 0.0, 0.0707], ["N", 0.6667, 0.3333, 0.0707], ["N", 0.8333, 0.6667, 0.0707], ["N", 0.8333, 0.1667, 0.0707], ["Ga", 0.0, 0.5, 0.1135], ["Ga", 0.1667, 0.8333, 0.1135], ["Ga", 0.0, 0.0, 0.1135], ["Ga", 0.1667, 0.3333, 0.1135], ["Ga", 0.3333, 0.6667, 0.1135], ["Ga", 0.3333, 0.1667, 0.1135], ["Ga", 0.5, 0.5, 0.1135], ["Ga", 0.6667, 0.8333, 0.1135], ["Ga", 0.5, 0.0, 0.1135], ["Ga", 0.6667, 0.3333, 0.1135], ["Ga", 0.8333, 0.6667, 0.1135], ["Ga", 0.8333, 0.1667, 0.1135], ["N", 0.1667, 0.6667, 0.1275], ["N", 0.3333, 1.0, 0.1275], ["N", 0.1667, 0.1667, 0.1275], ["N", 0.3333, 0.5, 0.1275], ["N", 0.5, 0.8333, 0.1275], ["N", 0.5, 0.3333, 0.1275], ["N", 0.6667, 0.6667, 0.1275], ["N", 0.8333, 1.0, 0.1275], ["N", 0.6667, 0.1667, 0.1275], ["N", 0.8333, 0.5, 0.1275], ["N", 0.0, 0.8333, 0.1275], ["N", 1.0, 0.3333, 0.1275], ["Ga", 0.1667, 0.6667, 0.1703], ["Ga", 0.3333, 1.0, 0.1703], ["Ga", 0.1667, 0.1667, 0.1703], ["Ga", 0.3333, 0.5, 0.1703], ["Ga", 0.5, 0.8333, 0.1703], ["Ga", 0.5, 0.3333, 0.1703], ["Ga", 0.6667, 0.6667, 0.1703], ["Ga", 0.8333, 1.0, 0.1703], ["Ga", 0.6667, 0.1667, 0.1703], ["Ga", 0.8333, 0.5, 0.1703], ["Ga", 0.0, 0.8333, 0.1703], ["Ga", 1.0, 0.3333, 0.1703], ["N", 0.0, 0.5, 0.1842], ["N", 0.1667, 0.8333, 0.1842], ["N", 0.0, 0.0, 0.1842], ["N", 0.1667, 0.3333, 0.1842], ["N", 0.3333, 0.6667, 0.1842], ["N", 0.3333, 0.1667, 0.1842], ["N", 0.5, 0.5, 0.1842], ["N", 0.6667, 0.8333, 0.1842], ["N", 0.5, 0.0, 0.1842], ["N", 0.6667, 0.3333, 0.1842], ["N", 0.8333, 0.6667, 0.1842], ["N", 0.8333, 0.1667, 0.1842], ["Ga", 0.0, 0.5, 0.227], ["Ga", 0.1667, 0.8333, 0.227], ["Ga", 0.0, 0.0, 0.227], ["Ga", 0.1667, 0.3333, 0.227], ["Ga", 0.3333, 0.6667, 0.227], ["Ga", 0.3333, 0.1667, 0.227], ["Ga", 0.5, 0.5, 0.227], ["Ga", 0.6667, 0.8333, 0.227], ["Ga", 0.5, 0.0, 0.227], ["Ga", 0.6667, 0.3333, 0.227], ["Ga", 0.8333, 0.6667, 0.227], ["Ga", 0.8333, 0.1667, 0.227], ["N", 0.1667, 0.6667, 0.241], ["N", 0.3333, 1.0, 0.241], ["N", 0.1667, 0.1667, 0.241], ["N", 0.3333, 0.5, 0.241], ["N", 0.5, 0.8333, 0.241], ["N", 0.5, 0.3333, 0.241], ["N", 0.6667, 0.6667, 0.241], ["N", 0.8333, 1.0, 0.241], ["N", 0.6667, 0.1667, 0.241], ["N", 0.8333, 0.5, 0.241], ["N", 0.0, 0.8333, 0.241], ["N", 1.0, 0.3333, 0.241], ["H", 0.3333, 1.0, 0.2633], ["H", 0.1667, 0.1667, 0.2633], ["H", 0.3333, 0.5, 0.2633], ["H", 0.5, 0.8333, 0.2633], ["H", 0.6667, 0.6667, 0.2633], ["H", 0.6667, 0.1667, 0.2633], ["H", 0.8333, 0.5, 0.2633], ["H", 0.0, 0.8333, 0.2633], ["H", 1.0, 0.3333, 0.2633], ["Tb", 0.6205, 0.1192, 0.8653], ["O", 0.9298, 0.5121, 0.8837], ["O", 0.4578, 0.3861, 0.8911], ["O", 0.3515, 0.6646, 0.6473], ["Si", 0.307, 0.1205, 0.7066], ["Tb", 0.9584, 0.4063, 0.848], ["O", 0.1682, 0.1701, 0.915], ["O", 0.3096, 0.1556, 0.9605], ["Tb", 0.8154, 0.496, 0.6799], ["O", 0.4329, 0.6313, 0.6958], ["O", 0.3616, 0.8388, 0.8246], ["O", 0.9366, 0.5712, 0.818], ["O", 0.4876, 0.9703, 0.6523], ["O", 0.677, 0.3089, 0.6547], ["Si", 0.6201, 0.4346, 0.8879], ["O", 0.6719, 0.4726, 0.8541], ["O", 0.0571, 0.7707, 0.7755], ["O", 0.9639, 0.3347, 0.7548], ["O", 0.9769, 0.9533, 0.6573], ["Tb", 0.8572, 0.5117, 0.9309], ["O", 0.1746, 0.6827, 0.9175], ["O", 0.035, 0.5344, 0.9614], ["O", 0.1383, 0.3535, 0.71], ["O", 0.7118, 0.2429, 0.7689], ["O", 0.2184, 0.668, 0.8645], ["O", 0.1783, 0.5696, 0.733], ["O", 0.8598, 0.0951, 0.7089], ["Si", 0.8926, 0.8047, 0.6761], ["O", 0.2159, 0.8988, 0.65], ["Si", 0.7495, 0.9346, 0.7161], ["Tb", 0.8488, 0.982, 0.8539], ["O", 0.3156, 0.6753, 0.962], ["O", 0.2486, 0.1303, 0.7908], ["O", 0.4754, 0.5093, 0.958], ["Tb", 0.1795, 0.0201, 0.8822], ["O", 0.4118, 0.2469, 0.7281], ["O", 0.159, 0.3612, 0.6524], ["Si", 0.1668, 0.1488, 0.9502], ["O", 0.1445, 0.849, 0.8419], ["O", 0.3068, 0.6107, 0.7847], ["O", 0.8606, 0.9839, 0.9019], ["O", 0.4899, 0.9757, 0.9616], ["O", 0.758, 0.8877, 0.7493], ["Tb", 0.1401, 0.7858, 0.7301], ["Si", 0.1763, 0.6827, 0.9528], ["Si", 0.4895, 0.6711, 0.6625], ["O", 0.7319, 0.5831, 0.9048], ["O", 0.0095, 0.527, 0.6552], ["Si", 0.503, 0.8261, 0.8208], ["O", 0.6283, 0.8067, 0.6513], ["O", 0.7824, 0.8238, 0.6977], ["O", 0.3796, 0.4295, 0.8115], ["O", 0.6817, 0.832, 0.9572], ["O", 0.8457, 0.1562, 0.6538], ["O", 0.6075, 0.0201, 0.9064], ["Tb", 0.7528, 0.0511, 0.7792], ["O", 0.5993, 0.9252, 0.7119], ["Tb", 0.7252, 0.6627, 0.7406], ["Tb", 0.1872, 0.5443, 0.6814], ["Tb", 0.4449, 0.4306, 0.7004], ["O", 0.1949, 0.3392, 0.7647], ["Tb", 0.9085, 0.6783, 0.8624], ["O", 0.8779, 0.5232, 0.7571], ["O", 0.5035, 0.546, 0.7464], ["O", 0.7808, 0.7639, 0.8439], ["O", 0.6634, 0.5181, 0.7042], ["O", 0.8223, 0.679, 0.6517], ["O", 0.4552, 0.6649, 0.8311], ["O", 0.9529, 0.7335, 0.699], ["O", 0.2774, 0.7829, 0.6923], ["Tb", 0.2751, 0.9501, 0.7939], ["Si", 0.9199, 0.6321, 0.7875], ["O", 0.3301, 0.8721, 0.7551], ["Tb", 0.133, 0.2145, 0.8129], ["Si", 0.8356, 0.3631, 0.748], ["Tb", 0.5146, 0.8301, 0.9331], ["O", 0.1735, 0.8191, 0.9628], ["O", 0.6956, 0.3647, 0.9606], ["Si", 0.634, 0.2571, 0.8008], ["O", 0.4054, 0.0626, 0.6913], ["O", 0.3843, 0.6426, 0.9039], ["Si", 0.2235, 0.5976, 0.8958], ["O", 0.7453, 0.2747, 0.8259], ["O", 0.8638, 0.6732, 0.9598], ["Tb", 0.6153, 0.1653, 0.939], ["O", 0.0205, 0.0101, 0.9599], ["O", 0.6445, 0.3033, 0.8985], ["O", 0.3636, 0.9662, 0.874], ["O", 0.1719, 0.9918, 0.7204], ["Tb", 0.8515, 0.8206, 0.9303], ["O", 0.8255, 0.1892, 0.9537], ["O", 0.0846, 0.0898, 0.8519], ["Tb", 0.4152, 0.7358, 0.7466], ["Tb", 0.398, 0.3289, 0.7706], ["Tb", 0.0471, 0.1758, 0.6798], ["Si", 0.3417, 0.919, 0.6714], ["Tb", 0.6193, 0.575, 0.8219], ["O", 0.4938, 0.5281, 0.6524], ["Tb", 0.9505, 0.1961, 0.914], ["O", 0.9074, 0.0949, 0.8084], ["O", 0.5966, 0.3777, 0.7939], ["O", 0.1606, 0.2915, 0.9596], ["Tb", 0.3437, 0.4322, 0.9224], ["O", 0.5581, 0.8547, 0.7874], ["O", 0.137, 0.4286, 0.8982], ["Si", 0.2709, 0.8286, 0.8542], ["O", 0.0077, 0.8342, 0.8973], ["O", 0.2706, 0.2058, 0.682], ["O", 0.7863, 0.6574, 0.7864], ["O", 0.5012, 0.1052, 0.8057], ["Si", 0.313, 0.5332, 0.8133], ["O", 0.1603, 0.4315, 0.8279], ["O", 0.8577, 0.2005, 0.8712], ["Si", 0.1274, 0.4044, 0.7433], ["O", 0.795, 0.3345, 0.7136], ["O", 0.627, 0.9437, 0.8406], ["Tb", 0.681, 0.1306, 0.6837]]}, "structure_after_r2scan": {"lattice_angstrom": [[9.567, 5.524, 0.0], [-9.567, 5.524, 0.0], [0.0, 0.0, 45.765]], "sites_fractional": [["Ga", 0.9995, 0.501, 0.6154], ["Ga", 0.1705, 0.8355, 0.6129], ["Ga", 0.9933, 0.9876, 0.6152], ["Ga", 0.1656, 0.3401, 0.6139], ["Ga", 0.3328, 0.6656, 0.608], ["Ga", 0.3304, 0.1642, 0.6088], ["Ga", 0.4984, 0.5016, 0.6126], ["Ga", 0.6632, 0.8316, 0.612], ["Ga", 0.5, 0.9953, 0.6121], ["Ga", 0.6663, 0.3253, 0.6151], ["Ga", 0.8297, 0.6658, 0.6113], ["Ga", 0.8366, 0.1663, 0.6146], ["N", 0.1643, 0.6671, 0.5988], ["N", 0.3369, 0.0027, 0.5978], ["N", 0.1605, 0.1627, 0.6019], ["N", 0.3322, 0.4961, 0.5971], ["N", 0.5001, 0.8335, 0.5966], ["N", 0.4997, 0.3324, 0.6009], ["N", 0.6644, 0.6653, 0.5978], ["N", 0.8342, 0.9966, 0.5999], ["N", 0.6672, 0.162, 0.5994], ["N", 0.8299, 0.497, 0.6002], ["N", 0.0016, 0.8309, 0.5992], ["N", 0.9977, 0.3352, 0.5991], ["Ga", 0.1649, 0.6661, 0.5562], ["Ga", 0.3343, 0.9995, 0.5554], ["Ga", 0.1641, 0.1662, 0.5569], ["Ga", 0.3331, 0.4988, 0.5555], ["Ga", 0.5009, 0.8341, 0.5551], ["Ga", 0.5017, 0.3345, 0.5566], ["Ga", 0.6663, 0.6668, 0.5559], ["Ga", 0.8334, 1.0, 0.557], ["Ga", 0.6673, 0.1661, 0.5569], ["Ga", 0.8334, 0.4993, 0.5572], ["Ga", 0.0003, 0.8334, 0.5565], ["Ga", 0.9991, 0.334, 0.5569], ["N", 0.0, 0.5, 0.5423], ["N", 0.1667, 0.8333, 0.5423], ["N", 0.0, 0.0, 0.5423], ["N", 0.1667, 0.3333, 0.5423], ["N", 0.3333, 0.6667, 0.5423], ["N", 0.3333, 0.1667, 0.5423], ["N", 0.5, 0.5, 0.5423], ["N", 0.6667, 0.8333, 0.5423], ["N", 0.5, 0.0, 0.5423], ["N", 0.6667, 0.3333, 0.5423], ["N", 0.8333, 0.6667, 0.5423], ["N", 0.8333, 0.1667, 0.5423], ["Ga", 0.0, 0.5, 0.4996], ["Ga", 0.1667, 0.8333, 0.4996], ["Ga", 0.0, 0.0, 0.4996], ["Ga", 0.1667, 0.3333, 0.4996], ["Ga", 0.3333, 0.6667, 0.4996], ["Ga", 0.3333, 0.1667, 0.4996], ["Ga", 0.5, 0.5, 0.4996], ["Ga", 0.6667, 0.8333, 0.4996], ["Ga", 0.5, 0.0, 0.4996], ["Ga", 0.6667, 0.3333, 0.4996], ["Ga", 0.8333, 0.6667, 0.4996], ["Ga", 0.8333, 0.1667, 0.4996], ["N", 0.1667, 0.6667, 0.4856], ["N", 0.3333, 1.0, 0.4856], ["N", 0.1667, 0.1667, 0.4856], ["N", 0.3333, 0.5, 0.4856], ["N", 0.5, 0.8333, 0.4856], ["N", 0.5, 0.3333, 0.4856], ["N", 0.6667, 0.6667, 0.4856], ["N", 0.8333, 1.0, 0.4856], ["N", 0.6667, 0.1667, 0.4856], ["N", 0.8333, 0.5, 0.4856], ["N", 0.0, 0.8333, 0.4856], ["N", 1.0, 0.3333, 0.4856], ["Ga", 0.1667, 0.6667, 0.4428], ["Ga", 0.3333, 1.0, 0.4428], ["Ga", 0.1667, 0.1667, 0.4428], ["Ga", 0.3333, 0.5, 0.4428], ["Ga", 0.5, 0.8333, 0.4428], ["Ga", 0.5, 0.3333, 0.4428], ["Ga", 0.6667, 0.6667, 0.4428], ["Ga", 0.8333, 1.0, 0.4428], ["Ga", 0.6667, 0.1667, 0.4428], ["Ga", 0.8333, 0.5, 0.4428], ["Ga", 0.0, 0.8333, 0.4428], ["Ga", 1.0, 0.3333, 0.4428], ["N", 0.0, 0.5, 0.4288], ["N", 0.1667, 0.8333, 0.4288], ["N", 0.0, 0.0, 0.4288], ["N", 0.1667, 0.3333, 0.4288], ["N", 0.3333, 0.6667, 0.4288], ["N", 0.3333, 0.1667, 0.4288], ["N", 0.5, 0.5, 0.4288], ["N", 0.6667, 0.8333, 0.4288], ["N", 0.5, 0.0, 0.4288], ["N", 0.6667, 0.3333, 0.4288], ["N", 0.8333, 0.6667, 0.4288], ["N", 0.8333, 0.1667, 0.4288], ["Ga", 0.0, 0.5, 0.3861], ["Ga", 0.1667, 0.8333, 0.3861], ["Ga", 0.0, 0.0, 0.3861], ["Ga", 0.1667, 0.3333, 0.3861], ["Ga", 0.3333, 0.6667, 0.3861], ["Ga", 0.3333, 0.1667, 0.3861], ["Ga", 0.5, 0.5, 0.3861], ["Ga", 0.6667, 0.8333, 0.3861], ["Ga", 0.5, 0.0, 0.3861], ["Ga", 0.6667, 0.3333, 0.3861], ["Ga", 0.8333, 0.6667, 0.3861], ["Ga", 0.8333, 0.1667, 0.3861], ["N", 0.1667, 0.6667, 0.3721], ["N", 0.3333, 1.0, 0.3721], ["N", 0.1667, 0.1667, 0.3721], ["N", 0.3333, 0.5, 0.3721], ["N", 0.5, 0.8333, 0.3721], ["N", 0.5, 0.3333, 0.3721], ["N", 0.6667, 0.6667, 0.3721], ["N", 0.8333, 1.0, 0.3721], ["N", 0.6667, 0.1667, 0.3721], ["N", 0.8333, 0.5, 0.3721], ["N", 0.0, 0.8333, 0.3721], ["N", 1.0, 0.3333, 0.3721], ["H", 0.3333, 1.0, 0.3498], ["H", 0.1667, 0.1667, 0.3498], ["H", 0.3333, 0.5, 0.3498], ["H", 0.5, 0.8333, 0.3498], ["H", 0.6667, 0.6667, 0.3498], ["H", 0.6667, 0.1667, 0.3498], ["H", 0.8333, 0.5, 0.3498], ["H", 0.0, 0.8333, 0.3498], ["H", 1.0, 0.3333, 0.3498], ["Ga", 0.0032, 0.5034, 0.0022], ["Ga", 0.1676, 0.8373, 0.0025], ["Ga", 0.9991, 1.0, 0.0017], ["Ga", 0.167, 0.3328, 0.0007], ["Ga", 0.3351, 0.6668, 0.0026], ["Ga", 0.3353, 0.1679, 0.0012], ["Ga", 0.5002, 0.5026, 0.9968], ["Ga", 0.6699, 0.8322, 0.9981], ["Ga", 0.4971, 0.9947, 0.0015], ["Ga", 0.6716, 0.3423, 0.0008], ["Ga", 0.8373, 0.6674, 0.9994], ["Ga", 0.8318, 0.1711, 0.9952], ["N", 0.1693, 0.6693, 0.0161], ["N", 0.3353, 0.0028, 0.0151], ["N", 0.167, 0.1667, 0.015], ["N", 0.3322, 0.4985, 0.0141], ["N", 0.5044, 0.8314, 0.0145], ["N", 0.501, 0.3368, 0.0134], ["N", 0.6687, 0.666, 0.013], ["N", 0.833, 0.0051, 0.0122], ["N", 0.6668, 0.1684, 0.0127], ["N", 0.8383, 0.504, 0.0153], ["N", 0.0001, 0.8357, 0.0149], ["N", 0.9987, 0.3322, 0.0128], ["Ga", 0.167, 0.6669, 0.0577], ["Ga", 0.3338, 0.0007, 0.0573], ["Ga", 0.1668, 0.1666, 0.0572], ["Ga", 0.3337, 0.4994, 0.0565], ["Ga", 0.5013, 0.8331, 0.0569], ["Ga", 0.5003, 0.3346, 0.0561], ["Ga", 0.6666, 0.6663, 0.0557], ["Ga", 0.8325, 0.0011, 0.0556], ["Ga", 0.6676, 0.1673, 0.0558], ["Ga", 0.8339, 0.5011, 0.0572], ["Ga", 0.9993, 0.8331, 0.0571], ["Ga", 0.9991, 0.3321, 0.056], ["N", 0.0, 0.5, 0.0707], ["N", 0.1667, 0.8333, 0.0707], ["N", 0.0, 0.0, 0.0707], ["N", 0.1667, 0.3333, 0.0707], ["N", 0.3333, 0.6667, 0.0707], ["N", 0.3333, 0.1667, 0.0707], ["N", 0.5, 0.5, 0.0707], ["N", 0.6667, 0.8333, 0.0707], ["N", 0.5, 0.0, 0.0707], ["N", 0.6667, 0.3333, 0.0707], ["N", 0.8333, 0.6667, 0.0707], ["N", 0.8333, 0.1667, 0.0707], ["Ga", 0.0, 0.5, 0.1135], ["Ga", 0.1667, 0.8333, 0.1135], ["Ga", 0.0, 0.0, 0.1135], ["Ga", 0.1667, 0.3333, 0.1135], ["Ga", 0.3333, 0.6667, 0.1135], ["Ga", 0.3333, 0.1667, 0.1135], ["Ga", 0.5, 0.5, 0.1135], ["Ga", 0.6667, 0.8333, 0.1135], ["Ga", 0.5, 0.0, 0.1135], ["Ga", 0.6667, 0.3333, 0.1135], ["Ga", 0.8333, 0.6667, 0.1135], ["Ga", 0.8333, 0.1667, 0.1135], ["N", 0.1667, 0.6667, 0.1275], ["N", 0.3333, 1.0, 0.1275], ["N", 0.1667, 0.1667, 0.1275], ["N", 0.3333, 0.5, 0.1275], ["N", 0.5, 0.8333, 0.1275], ["N", 0.5, 0.3333, 0.1275], ["N", 0.6667, 0.6667, 0.1275], ["N", 0.8333, 1.0, 0.1275], ["N", 0.6667, 0.1667, 0.1275], ["N", 0.8333, 0.5, 0.1275], ["N", 0.0, 0.8333, 0.1275], ["N", 1.0, 0.3333, 0.1275], ["Ga", 0.1667, 0.6667, 0.1703], ["Ga", 0.3333, 1.0, 0.1703], ["Ga", 0.1667, 0.1667, 0.1703], ["Ga", 0.3333, 0.5, 0.1703], ["Ga", 0.5, 0.8333, 0.1703], ["Ga", 0.5, 0.3333, 0.1703], ["Ga", 0.6667, 0.6667, 0.1703], ["Ga", 0.8333, 1.0, 0.1703], ["Ga", 0.6667, 0.1667, 0.1703], ["Ga", 0.8333, 0.5, 0.1703], ["Ga", 0.0, 0.8333, 0.1703], ["Ga", 1.0, 0.3333, 0.1703], ["N", 0.0, 0.5, 0.1842], ["N", 0.1667, 0.8333, 0.1842], ["N", 0.0, 0.0, 0.1842], ["N", 0.1667, 0.3333, 0.1842], ["N", 0.3333, 0.6667, 0.1842], ["N", 0.3333, 0.1667, 0.1842], ["N", 0.5, 0.5, 0.1842], ["N", 0.6667, 0.8333, 0.1842], ["N", 0.5, 0.0, 0.1842], ["N", 0.6667, 0.3333, 0.1842], ["N", 0.8333, 0.6667, 0.1842], ["N", 0.8333, 0.1667, 0.1842], ["Ga", 0.0, 0.5, 0.227], ["Ga", 0.1667, 0.8333, 0.227], ["Ga", 0.0, 0.0, 0.227], ["Ga", 0.1667, 0.3333, 0.227], ["Ga", 0.3333, 0.6667, 0.227], ["Ga", 0.3333, 0.1667, 0.227], ["Ga", 0.5, 0.5, 0.227], ["Ga", 0.6667, 0.8333, 0.227], ["Ga", 0.5, 0.0, 0.227], ["Ga", 0.6667, 0.3333, 0.227], ["Ga", 0.8333, 0.6667, 0.227], ["Ga", 0.8333, 0.1667, 0.227], ["N", 0.1667, 0.6667, 0.241], ["N", 0.3333, 1.0, 0.241], ["N", 0.1667, 0.1667, 0.241], ["N", 0.3333, 0.5, 0.241], ["N", 0.5, 0.8333, 0.241], ["N", 0.5, 0.3333, 0.241], ["N", 0.6667, 0.6667, 0.241], ["N", 0.8333, 1.0, 0.241], ["N", 0.6667, 0.1667, 0.241], ["N", 0.8333, 0.5, 0.241], ["N", 0.0, 0.8333, 0.241], ["N", 1.0, 0.3333, 0.241], ["H", 0.3333, 1.0, 0.2633], ["H", 0.1667, 0.1667, 0.2633], ["H", 0.3333, 0.5, 0.2633], ["H", 0.5, 0.8333, 0.2633], ["H", 0.6667, 0.6667, 0.2633], ["H", 0.6667, 0.1667, 0.2633], ["H", 0.8333, 0.5, 0.2633], ["H", 0.0, 0.8333, 0.2633], ["H", 1.0, 0.3333, 0.2633], ["Tb", 0.6177, 0.1267, 0.8647], ["O", 0.9283, 0.5175, 0.8836], ["O", 0.4566, 0.3891, 0.8916], ["O", 0.3501, 0.6674, 0.6475], ["Si", 0.3025, 0.1192, 0.7051], ["Tb", 0.957, 0.4104, 0.8479], ["O", 0.164, 0.1732, 0.9152], ["O", 0.3063, 0.1566, 0.9608], ["Tb", 0.811, 0.4953, 0.6797], ["O", 0.4349, 0.6369, 0.696], ["O", 0.3595, 0.8442, 0.8243], ["O", 0.9356, 0.5764, 0.8178], ["O", 0.4874, 0.9711, 0.6525], ["O", 0.672, 0.3067, 0.6546], ["Si", 0.6195, 0.4402, 0.8878], ["O", 0.6707, 0.478, 0.8542], ["O", 0.0555, 0.7733, 0.7752], ["O", 0.9599, 0.3324, 0.7544], ["O", 0.9758, 0.9528, 0.6571], ["Tb", 0.8567, 0.514, 0.9309], ["O", 0.1734, 0.6846, 0.9175], ["O", 0.0355, 0.5364, 0.9618], ["O", 0.1445, 0.3542, 0.7104], ["O", 0.7085, 0.2455, 0.7686], ["O", 0.217, 0.6741, 0.8645], ["O", 0.1724, 0.5686, 0.733], ["O", 0.8611, 0.0973, 0.7101], ["Si", 0.8886, 0.8044, 0.6756], ["O", 0.2132, 0.8927, 0.6507], ["Si", 0.7489, 0.9358, 0.7159], ["Tb", 0.843, 0.9854, 0.854], ["O", 0.3162, 0.6763, 0.962], ["O", 0.2438, 0.1338, 0.7918], ["O", 0.4744, 0.5078, 0.9583], ["Tb", 0.1803, 0.0267, 0.8819], ["O", 0.4001, 0.243, 0.7277], ["O", 0.1586, 0.3623, 0.6527], ["Si", 0.1636, 0.1502, 0.9502], ["O", 0.1434, 0.855, 0.8421], ["O", 0.3083, 0.6184, 0.7843], ["O", 0.8501, 0.9838, 0.9023], ["O", 0.4894, 0.976, 0.9619], ["O", 0.7557, 0.8859, 0.7488], ["Tb", 0.1347, 0.7866, 0.7296], ["Si", 0.1769, 0.684, 0.9527], ["Si", 0.4886, 0.6739, 0.6625], ["O", 0.7298, 0.5883, 0.9052], ["O", 0.0076, 0.5272, 0.6552], ["Si", 0.5022, 0.8334, 0.8202], ["O", 0.6279, 0.8091, 0.6513], ["O", 0.7796, 0.8256, 0.6971], ["O", 0.3784, 0.435, 0.8117], ["O", 0.6804, 0.8334, 0.9579], ["O", 0.8462, 0.156, 0.654], ["O", 0.6094, 0.0282, 0.9063], ["Tb", 0.757, 0.0577, 0.7772], ["O", 0.5998, 0.9292, 0.712], ["Tb", 0.722, 0.6621, 0.7401], ["Tb", 0.1851, 0.5448, 0.6816], ["Tb", 0.4376, 0.4306, 0.7003], ["O", 0.1925, 0.3444, 0.7658], ["Tb", 0.9098, 0.6854, 0.8618], ["O", 0.8765, 0.5241, 0.7571], ["O", 0.5004, 0.5466, 0.7463], ["O", 0.7762, 0.7673, 0.8444], ["O", 0.656, 0.513, 0.704], ["O", 0.8174, 0.6784, 0.6514], ["O", 0.4551, 0.6724, 0.8306], ["O", 0.9451, 0.7316, 0.6989], ["O", 0.2804, 0.7832, 0.6933], ["Tb", 0.2709, 0.9538, 0.7938], ["Si", 0.9183, 0.6347, 0.7871], ["O", 0.327, 0.8791, 0.7543], ["Tb", 0.13, 0.2212, 0.8136], ["Si", 0.8336, 0.3642, 0.7477], ["Tb", 0.5181, 0.8355, 0.9322], ["O", 0.175, 0.8203, 0.9632], ["O", 0.6967, 0.3686, 0.9614], ["Si", 0.6322, 0.261, 0.8005], ["O", 0.4027, 0.0596, 0.6918], ["O", 0.3819, 0.6442, 0.9037], ["Si", 0.2217, 0.6007, 0.8953], ["O", 0.7444, 0.2807, 0.8254], ["O", 0.8652, 0.6762, 0.9602], ["Tb", 0.6105, 0.1687, 0.9392], ["O", 0.018, 0.0113, 0.9601], ["O", 0.6449, 0.3107, 0.899], ["O", 0.3623, 0.9695, 0.8743], ["O", 0.1622, 0.9924, 0.718], ["Tb", 0.8456, 0.8182, 0.9296], ["O", 0.8214, 0.1907, 0.9543], ["O", 0.0794, 0.0971, 0.8531], ["Tb", 0.4136, 0.7432, 0.7458], ["Tb", 0.3946, 0.3301, 0.7707], ["Tb", 0.0475, 0.1746, 0.6799], ["Si", 0.3416, 0.917, 0.6716], ["Tb", 0.6184, 0.5799, 0.8214], ["O", 0.491, 0.5301, 0.6524], ["Tb", 0.9449, 0.1977, 0.914], ["O", 0.9036, 0.1003, 0.8087], ["O", 0.596, 0.3825, 0.7938], ["O", 0.1586, 0.2929, 0.9602], ["Tb", 0.34, 0.4339, 0.9227], ["O", 0.558, 0.8657, 0.7869], ["O", 0.1325, 0.4321, 0.898], ["Si", 0.2701, 0.834, 0.8539], ["O", 0.0084, 0.8404, 0.8972], ["O", 0.2729, 0.2052, 0.6795], ["O", 0.7861, 0.6617, 0.7861], ["O", 0.4976, 0.1114, 0.8064], ["Si", 0.3132, 0.54, 0.8129], ["O", 0.1617, 0.4407, 0.8281], ["O", 0.8532, 0.2047, 0.8714], ["Si", 0.1255, 0.4049, 0.7433], ["O", 0.7927, 0.3352, 0.7134], ["O", 0.6224, 0.9477, 0.841], ["Tb", 0.6796, 0.1317, 0.6836]]}, "definitions": "The barrier for holes is the channel's valence edge less the insulator's, and that for electrons is the insulator's conduction edge less the channel's. By our own rule, the glass's valence edge passes over one filled level for every 20 anions, which in oxides usually puts it 0.2 to 0.7 eV under the highest, and with nitrogen can put it further. Its conduction edge passes over up to as many empty levels that are spread over fewer than ten atoms.", "run_times": ["r²SCAN and HSE06 on the channel's crystal in our DFT code (4 atoms): 11 s on 16 vCPUs (Intel Xeon).", "melt, quench and vibrations of the glass with PET-MAD, 6 runs (108 atoms): 1,714 to 2,424 s each on 4 vCPUs (AMD EPYC).", "r²SCAN relaxation of the glass in our DFT code, 6 runs (108 atoms): 284 to 584 s each on 16 vCPUs (Intel Xeon).", "levels of the glass in our DFT code, once with HSE06 and twice with dielectric-dependent PBE0, 6 runs (108 atoms): 328 to 396 s each on 16 vCPUs (Intel Xeon).", "melt and quench of the insulator on the channel with PET-MAD, 10 runs (285 atoms): 568 to 1,985 s each on 16 vCPUs (AMD EPYC, Intel Xeon).", "r²SCAN relaxation of the stack in our DFT code, 10 runs (375 atoms): 320 to 768 s each on 16 vCPUs (AMD EPYC, Intel Xeon)."]}